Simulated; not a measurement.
{"formula": "TiAl3", "space_group": "I4/mmm", "property": "relaxed structure and ground state", "method": {"name": "vdW-DF-cx", "program": "VASP 6.6.1", "in_general": "The crystal is relaxed with density functional theory in VASP, a plane-wave PAW code, using vdW-DF-cx, a nonlocal van der Waals functional, with spin. DFT starts from a learned potential's guess (PET-MAD or PET-OMat) where that lies near the starting structure, and from the starting structure too where the guess goes far. A few collinear magnetic orders are tried wherever a moment survives, and the relaxation keeps the starting symmetry unless such an order lowers it. All this is at 0 K, for perfectly ordered crystals, without zero-point energy, spin–orbit coupling or a Hubbard U. VASP gives the energies, forces and stresses, and our own optimiser moves the atoms and the cell, with the stress corrected for the finite cutoff."}, "structure": {"cell": {"a": 3.828, "c": 8.58}, "sites": [["Ti", "2a", 0, 0, 0], ["Al", "2b", 0, 0, 0.5], ["Al", "4d", 0, 0.5, 0.25]], "relaxed_in": "vdW-DF-cx", "starting_structure": "a calculated one from the Materials Project", "before_relaxation": {"space_group": "I4/mmm", "cell": {"a": 3.822, "c": 8.561}, "sites": [["Ti", "2a", 0, 0, 0], ["Al", "2b", 0, 0, 0.5], ["Al", "4d", 0, 0.5, 0.25]]}}, "values": {"volume_Å3_per_atom": 15.71, "density_g_per_cm3": 3.4, "formation_energy_eV_per_atom": -0.4, "band_gap_eV": 0.0, "magnetic_order": "none"}, "notes_on_the_results": {"notes": ["Relaxed TiAl₃: space group I4/mmm, 4 atoms in the primitive cell, 15.71 Å³ per atom, 3.40 g/cm³", "Neighbours: Ti has 12 Al (4 at 2.71 and 8 at 2.87 Å) [cuboctahedron]. Al1 has 4 Ti at 2.71 Å and 8 Al at 2.87 Å [cuboctahedron]. Al2 has 8 Al (4 at 2.71 and 4 at 2.87 Å) and 4 Ti at 2.87 Å [cuboctahedron]. The shortest Ti–Ti distance is 3.83 Å.", "Formation energy: −0.400 eV per atom, from ω-Ti (space group P6/mmm; vdW-DF-cx puts this form 14 meV per atom lower than hcp Ti) and fcc Al (space group Fm-3m).", "Magnetism: no moments survive from a start with parallel spins.", "Band gap (vdW-DF-cx): none, so it is a metal. The density of states at the Fermi level, averaged over about 0.1 eV, is 0.44 per eV per atom."]}, "run_times": {"this_calculation": ["VASP, vdW-DF-cx single point (4 atoms, 75 k-points, spin-polarised, light settings): 19 s on 16 vCPUs (AMD EPYC).", "The learned potential PET-OMat, finite-difference Hessian to precondition DFT's relaxation, 2 runs (4 atoms): 9 to 11 s each on 4 vCPUs (Intel Xeon).", "VASP, vdW-DF-cx relaxation, 2 runs (4 atoms, 3 steps): 57 s (400 k-points) and 95 s (2,025 k-points) on 16 vCPUs.", "VASP, vdW-DF-cx single point with band energies (4 atoms, 800 k-points, bands at 153 k-points): 45 s on 16 vCPUs (AMD EPYC).", "Together these used 59 vCPU-minutes."]}}